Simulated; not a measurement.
{"formula": "BaMg2ZnSi", "space_group": "I4mm", "property": "orbital make-up of the electronic states", "method": {"name": "r²SCAN, with Löwdin's projections of the states", "program": "our DFT code", "known_error": "In our tests on 61 crystals, our DFT code and VASP agreed within 0.05 eV on a centre and 1 point on a share nine times in ten, but another choice of orbitals often changes a share by 10 to 60% of itself, and typically moves a centre by 0.1 eV, or by 0.3 for an early metal's d and 0.7 for a metal's p."}, "notes": ["Our DFT code projects the states on free atoms' orbitals, made orthogonal by Löwdin's method, and our own script averages over energy, so counts and shares are approximate.", "A shell's centre is the mean energy of the middle 80% of its filled states, over all its element's atoms, and its marks are the means around their 10% and 90% points. Its count includes its share of the bonds, so a formally empty shell has one too.", "In our tests against measurement (in arXiv:1505.05245 and arXiv:2007.11150), r²SCAN put the d states of Zn and Cd 1.6 to 3.2 eV too high.", "Energies are from the Fermi level, and states are counted down to −17 eV. A shell may have gaps between its marks, so its centre is a mean and needn't be a level. Weight in a distant band can pull a mark far out, and the centre too.", "Densities of states are of both spins, and are converged to about 5%, except beside narrow peaks and in dips. Those at the Fermi level are averaged over about 0.1 eV, so beside a steep edge they take in its tail.", "The empty d shell of Ba is projected on for the shares, and not for the counts.", "The d shell of Ba is wide enough to take in part of the neighbours' states, so its weight at the Fermi level can be too high.", "These states are calculated without spin–orbit coupling, which would split Ba 5p."], "caution": "Some of these results are doubtful; see the notes after them.", "structure": {"cell": {"a": 4.591, "c": 11.789}, "sites": [["Ba", "2a", 0, 0, 0], ["Mg", "4b", 0, 0.5, 0.2415], ["Zn", "2a", 0, 0, 0.3911], ["Si", "2a", 0, 0, 0.6061]], "relaxed_in": "r²SCAN", "starting_structure": "a calculated one from the Open Quantum Materials Database"}, "values": {"filled_shells": {"Ba 5p": {"electrons_per_atom": 6.0, "centre_eV": -13.57, "lower_mark_eV": -13.7, "upper_mark_eV": -13.3}, "Zn 3d": {"electrons_per_atom": 10.0, "centre_eV": -7.27, "lower_mark_eV": -7.4, "upper_mark_eV": -7.1}, "Si 3p": {"electrons_per_atom": 4.3, "centre_eV": -1.92, "lower_mark_eV": -4.1, "upper_mark_eV": -0.7}}, "states_at_the_fermi_level_per_eV_per_atom": 0.37, "mean_states_per_eV_per_atom_in_ranges_from_the_fermi_level": {"−1.5 to 0 eV": 0.51, "−0.3 to 0 eV": 0.39, "0 to 0.3 eV": 0.34, "0 to 1.5 eV": 0.38}, "shares_at_the_fermi_level_percent": {"Ba 5d": 32, "Si 3p": 17, "the rest": 51}, "states_at_the_fermi_level_per_eV_per_atom_of_its_element": {"Ba 5d": 0.59, "Zn 3d": 0.005, "Si 3p": 0.31}}, "ground_state": {"method": "r²SCAN", "program": "our DFT code", "energy_above_hull_meV_per_atom": 32, "magnetic_order": "none"}, "notes_on_the_results": {"notes": ["Within 1.5 eV of the Fermi level the density of states, per eV and atom and averaged over about 0.1 eV, is highest (0.68) at −1.10 eV. It stays above half of that from −2.48 to +0.18 eV, which reaches beyond those 1.5 eV. Within 1.5 eV of the Fermi level it is lowest (0.30) at +0.75 eV.", "The rest of the states lies in shells that aren't named, such as most elements' outer s, or in no orbital, as between the atoms. At the Fermi level it is so large that the named shells are a poor description. Most metals' empty p shells aren't projected on, so their neighbours' counts and shares take in part of that weight."]}, "run_times": {"this_property": ["Our DFT code, r²SCAN single point with density of states, 2 runs (5 atoms, 8×8×8 k-mesh, 15×15×15 k-mesh for the density of states): 43 to 45 s each on 4 vCPUs (AMD EPYC).", "Of these, the runs added for the analysis of the shells (methods run: r²SCAN) used 3.0 vCPU-minutes.", "Of these, the runs added for the analysis of the Fermi level (methods run: r²SCAN) used 2.9 vCPU-minutes.", "A calculation may also rest on runs that weren't added for it."]}}